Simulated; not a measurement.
{"formula": "NaNiAsO4", "space_group": "R-3", "property": "Bader charges", "method": {"name": "r²SCAN+U (U = 2.4 eV on Ni), with Bader's analysis of the density", "program": "our DFT code", "known_error": "In our tests on over 100 crystals, our DFT code's and VASP's mean charges of an element differed by 0.01 e in the median, and by about 0.3 e at most, in perchlorates, where our DFT code's match a calculation with all the electrons."}, "notes": ["A Bader charge is not an oxidation state: in a salt it's usually smaller, and in an alloy it also counts how the atoms share the space.", "Our own script averages the atoms' charges, and gives any maximum of the density on a bond between two like atoms of a non-metal or metalloid to those atoms.", "The remaining notes are on the crystal's structure and ground state.", "In our tests on oxides of divalent Mn or Ni, the gap in r²SCAN with a U was mostly too narrow, by up to 1.8 eV.", "r²SCAN+U can choose the wrong magnetic order, or give one to a crystal that really has none."], "structure": {"cell": {"a": 4.955, "c": 26.396}, "sites": [["Na", "6c", 0, 0, 0.2129], ["Ni", "6c", 0, 0, 0.3357], ["As", "6c", 0, 0, 0.0664], ["O", "6c", 0, 0, 0.129], ["O", "18f", -0.0007, 0.3434, 0.3791]], "relaxed_in": "r²SCAN+U (U = 2.4 eV on Ni)", "starting_structure": "a calculated one from the Materials Project"}, "values": {"mean_charges_e": {"Na": 0.91, "Ni": 1.38, "As": 2.79, "O": -1.27}, "mean_basin_volumes_Å3": {"Na": 9.6, "Ni": 8.4, "As": 7.8, "O": 15.4}}, "ground_state": {"method": "r²SCAN+U", "program": "our DFT code", "energy_above_hull_meV_per_atom": 0, "magnetic_order": "antiferromagnetic"}, "notes_on_the_results": {"notes": ["The basins leave out 6% of the cell, where the density is under 0.001 electrons per bohr³."]}, "run_times": {"this_property": ["Our DFT code, r²SCAN+U single point with Bader charges (28 atoms, 128 k-points, spin-polarised): 69 s on 16 vCPUs (AMD EPYC)."]}}